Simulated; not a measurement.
{"formula": "SrGeV2O8", "space_group": "C2/c", "property": "refractive index and optical absorption", "method": {"name": "r²SCAN by independent particles, moved to HSE06's gap, without excitons, local fields, phonons or spin–orbit coupling", "program": "dft", "known_error": "In our tests on 54 crystals with direct gaps over 1.2 eV, it missed the refractive index measured below the gap by 3% on average, while Abbe numbers were about a quarter too high, and absorption near the edge was often only half the measured."}, "notes": ["The onsets share the error of HSE06's gap. In our tests on 35 oxides of early transition metals to which it gave over 4 eV, HSE06's gap was always wider than the measured one, mostly an edge of absorption, by 1.0 eV on average.", "Coordinates of k are in the reciprocal axes of the conventional cell.", "The remaining notes are on the crystal's structure and ground state.", "In our tests on thirteen oxides of pentavalent V, the gap in r²SCAN was from 13% narrower than the measured one to 30% wider, and more often wider."], "values": {"refractive_index_at_long_wavelengths": 1.95, "electronic_permittivity": 3.8, "refractive_index_at_589_nm": 2.0, "refractive_index_at_589_nm_by_polarisation": {"at 8° from c": 1.97, "along b": 1.98, "nearly perpendicular to the bc plane": 2.04}, "birefringence_at_long_wavelengths": 0.073, "birefringence_at_589_nm": 0.076, "abbe_number": 27, "onset_of_direct_absorption_at_1_per_μm_eV": 4.97, "onset_above_band_gap_eV": 0.23, "onset_of_direct_absorption_at_10_per_μm_eV": 5.07, "direct_absorption_at_589_nm_per_μm": 0, "efficiency_of_an_ideal_solar_cell_0.5_μm_thick_by_direct_absorption_percent": 0.0}, "structure": {"cell": {"a": 16.304, "b": 5.492, "c": 8.427, "beta": 119.12}, "sites": [["Sr", "4e", 0, 0.669, 0.25], ["Ge", "4c", 0.25, 0.25, 0], ["V", "8f", 0.1469, 0.2305, 0.2655], ["O", "8f", 0.0405, 0.28, 0.0954], ["O", "8f", 0.1444, 0.0536, 0.8613], ["O", "8f", 0.1686, 0.4755, 0.414], ["O", "8f", 0.2274, 0.225, 0.1954]], "relaxed_in": "r²SCAN", "starting_structure": "a guess, made by putting other elements into another crystal's structure, and relaxing or resizing it with learned potentials"}, "ground_state": {"method": "r²SCAN", "program": "dft", "energy_above_hull_meV_per_atom": 0, "magnetic_order": "none"}, "notes_on_the_results": {"notes": ["Every transition is moved up by 1.22 eV, which makes the least direct gap 4.96 eV, as in HSE06. The band gap in HSE06 is 4.73 eV, and without phonons nothing is absorbed between the two.", "The transition across r²SCAN's least direct gap, at a point near k = (1, 0.1, −0.01), is weak: its Kane energy 2|p|²/m is 0.09 eV, as a mean over polarisations. The first transition at that point whose mean Kane energy is 1 eV or more lies 1.15 eV higher.", "Some polarisation reaches 1 per μm at 4.96 eV, and at 5.07 eV all of them do, a spread of 0.11 eV. The first polarisation lies along b and the last at 11° from a, 90° apart.", "Up to 12 eV, the mean ε₂, smoothed, has peaks of 4.9 at 5.9 eV, 5.5 at 7.6 eV, 4.5 at 9.3 eV and 2.4 at 11.0 eV."]}, "run_times": {"this_property": ["HSE06 single point with band energies (24 atoms, 30 k-points, bands at 6 k-points): 39 s on 16 vCPUs (AMD EPYC).", "r²SCAN single point with independent-particle optics, 2 runs (24 atoms, 48 k-points): 32 s (1 k-point for the optics, 72 empty bands) and 14 min (102 empty bands) on 4 vCPUs (AMD EPYC).", "Together these used 67 vCPU-minutes."]}}